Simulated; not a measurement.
{"material": "GaN with Mg on 16.7% of the cation sites and Si on 16.7% of the cation sites, as a (0001) film at 0% biaxial strain", "series": ["GaN with 8 Mg on cation sites and 8 X on cation sites, in a cell of 48 formula units, as a film at 0% strain: the element X changes", "GaN with n Mg on cation sites and n Si on cation sites, in a cell of 48 formula units, as a film at 0% strain: the number n changes", "GaN with 8 X on cation sites and 8 Si on cation sites, in a cell of 48 formula units, as a film at 0% strain: the element X changes", "GaN with 8 Mg on cation sites and 8 Si on cation sites, in a cell of 48 formula units, as a film: the strain changes"], "method": "Plane-wave PAW DFT in our DFT code, with static nuclei, in a neutral periodic cell of 48 formula units, Ga32Mg8Si8N48. Structures were searched with the learned potential PET-MAD, which also proposed the steps, and relaxed on r²SCAN+rVV10's forces at the k-point (¼, ¼, ¼). Values in r²SCAN, PBEsol and LDA are each relaxed again in that functional, on its own lattice, and HSE06's are single points on the r²SCAN+rVV10 structures. Energies, gaps and charges are taken on four k-points that include Γ, after a search for lower electronic states, which also tries spin in the main method, and in the others if the gap is narrow. A gap is between the last filled and the first empty level there, a defect's included. The smooth cutoff is centred at 570 eV, or 510 eV in HSE06. The film is a bulk cell with no surfaces, whose plane is held at this strain from the same composition's stress-free wurtzite phase (positive is tensile). Its height is free. The cations are in one fixed quasi-random arrangement. Coordinations are Hoppe's effective ones, with their weighted bond lengths. The dopants' and vacancies' sites aren't searched again in the reversed state, so it can differ in energy. Uniform reversal is a climbing elastic band on which the columns of atoms along c are held in step. The atoms are otherwise free. A barrier is its top over the starting state. That top wasn't tested for a second unstable direction, so a lower way may lie beside it. The polarisation is half the charge that a reversal moves along c, by Berry phases. Those phases, and the images' and the reversed state's energies, are at (¼, ¼, ¼). The steepest slope is the field along c at which the band's own path would run downhill throughout. Nothing is relaxed in a field, so it only estimates the intrinsic coercive field. Real films switch by nuclei and moving walls, at lower fields. The free path holds no atoms, and its barrier depends on the cell's size. It was searched with PET-MAD, on which its way between the saddles rests. The other methods have only the saddle that is highest in the main one.", "known_errors": ["The checks against measurements give mean differences, for r²SCAN+rVV10 unless another method is named. Our marks were set beforehand. A value's is in brackets, and changes between compositions or stresses have to be within 50% of their size, with 80% going the right way.", "The polarisation, against the remanent one of AlScN, AlBN, AlYN, AlGdN, GaScN and ZnMgO films: 7% off on 15 values (mark 10%); the changes are 37% off; 6 of 6 go the right way. This met our marks.", "The steepest slope of a uniform reversal's energy against its polarisation, in stress-free cells, against alloy films' coercive fields: 4.0 times as large on 9 values (mark 50%). This missed our marks. In clamped AlScN it's 6 times. Films switch by nuclei and moving walls.", "That slope's relative changes, against those of coercive fields: the changes are 39% off; 12 of 14 go the right way. This met our marks.", "Barriers have no measured values. Other dopants weren't checked, nor the effects of vacancies.", "VASP's r²SCAN+rVV10 differs by 1% on 6 barriers (of 228 meV per formula unit on average).", "In undoped crystals, on 24 barriers (of 409 meV per formula unit on average), the differences from the RPA are 3% for r²SCAN+rVV10, 4% for r²SCAN, 8% for PBEsol, 4% for LDA and 2% for HSE06.", "The free path is searched twice, the second time harder, and the lower sound one is kept. ", "Our DFT code warns that the Berry phases' mesh is coarse, but 2×2×4 k-points changed 7 polarisations by 0.2% at most.", "Another quasi-random arrangement of the dopants changed 12 uniform barriers by 4% on average, and 19 meV per formula unit at most."], "starting_state": {"r²SCAN+rVV10": {"a_A": 3.165, "c_A": 5.125, "c_over_a": 1.619, "mean_u": 0.3781, "least_and_most_buckling_of_a_column_A": [0.52, 0.77], "volume_per_cation_site_A3": 22.23, "by_element": {"Ga": {"coordination": 3.9, "bond_A": 1.938, "bader_charge_e": 1.66}, "Mg": {"coordination": 3.9, "bond_A": 2.033, "bader_charge_e": 1.7}, "Si": {"coordination": 3.9, "bond_A": 1.773, "bader_charge_e": 3.14}, "N": {"coordination": 3.7, "bond_A": 1.904, "bader_charge_e": -1.91}}, "mean_stress_in_the_plane_GPa": 0.0}, "gap_eV": {"r²SCAN+rVV10": 2.13, "HSE06": 3.03}}, "uniform_reversal": {"by the layered hexagonal structure": {"motion": "Each buckled layer flattens, and buckles the other way.", "barrier_meV_per_formula_unit": {"r²SCAN+rVV10": 526.7, "r²SCAN": 522.7, "PBEsol": 498.3, "LDA": 517.3, "HSE06": 530.8}, "polarisation_uC_per_cm2": {"r²SCAN+rVV10": 134.5, "r²SCAN": 133.9, "PBEsol": 134.0, "LDA": 136.7}, "steepest_slope_as_a_field_there_and_back_MV_per_cm": {"r²SCAN+rVV10": [42.6, 43.6], "r²SCAN": [42.6, 43.7], "PBEsol": [40.4, 40.7], "LDA": [42.2, 42.6]}, "reversed_state's_energy_meV_per_formula_unit": {"r²SCAN+rVV10": 3.1, "r²SCAN": 3.0, "PBEsol": 2.6, "LDA": 2.7}, "r²SCAN+rVV10": {"anions'_mean_travel_against_the_cations_A": 1.25, "effective_charge_of_an_anion_over_that_travel_e": -2.99, "images": {"charge_switched_uC_per_cm2": [0.0, 4.1, 14.9, 35.7, 64.5, 99.0, 136.6, 171.6, 204.2, 231.6, 252.6, 264.5, 269.0], "energy_meV_per_formula_unit": [0.0, 12.8, 62.2, 176.5, 338.0, 475.0, 527.1, 480.2, 352.5, 196.7, 75.5, 17.9, 3.1], "largest_force_left_eV_per_A": 0.02}}, "top": {"r²SCAN+rVV10": {"a_A": 3.165, "c_A": 4.918, "c_over_a": 1.554, "mean_u": 0.5019, "least_and_most_buckling_of_a_column_A": [-0.03, 0.0], "volume_per_cation_site_A3": 21.33, "by_element": {"Ga": {"coordination": 3.2, "bond_A": 1.856, "bader_charge_e": 1.69}, "Mg": {"coordination": 3.7, "bond_A": 1.98, "bader_charge_e": 1.7}, "Si": {"coordination": 3.4, "bond_A": 1.723, "bader_charge_e": 3.14}, "N": {"coordination": 3.1, "bond_A": 1.835, "bader_charge_e": -1.94}}, "mean_stress_in_the_plane_GPa": -18.4}, "gap_eV": {"r²SCAN+rVV10": 2.14, "HSE06": 2.97}}}}, "lowest_free_path_found": {"search": "PET-MAD relaxed 10 paths, towards 1 reversed state. The one that was kept, by its r²SCAN+rVV10 top, began as the route by the layered hexagonal structure, taken by single columns. It has 19 high summits in PET-MAD, of which r²SCAN+rVV10 refined 1.", "barrier_meV_per_formula_unit": {"r²SCAN+rVV10": 101.2, "r²SCAN": 95.9, "PBEsol": 93.9, "LDA": 99.9, "HSE06": 93.8}, "r²SCAN+rVV10": {"barrier_eV_per_cell": 4.86, "barrier_over_the_lowest_uniform_one": 0.19, "columns_at_the_top": {"under a fifth of the way": 10, "on their way": 1, "over four fifths of the way": 13}}, "top": {"r²SCAN+rVV10": {"a_A": 3.165, "c_A": 5.222, "c_over_a": 1.65, "mean_u": 0.518, "least_and_most_buckling_of_a_column_A": [-0.82, 0.78], "volume_per_cation_site_A3": 22.65, "by_element": {"Ga": {"coordination": 3.8, "bond_A": 1.93, "bader_charge_e": 1.66}, "Mg": {"coordination": 3.9, "bond_A": 2.032, "bader_charge_e": 1.7}, "Si": {"coordination": 3.8, "bond_A": 1.768, "bader_charge_e": 3.14}, "N": {"coordination": 3.6, "bond_A": 1.899, "bader_charge_e": -1.92}}, "mean_stress_in_the_plane_GPa": -1.1}, "gap_eV": {"r²SCAN+rVV10": 2.28, "HSE06": 3.17}}}, "changes": {"from": "GaN with Mg on 16.7% of the cation sites and Si on 16.7% of the cation sites, stress-free", "the barrier to uniform reversal by the layered hexagonal structure, in meV per formula unit": {"r²SCAN+rVV10": 102.1, "r²SCAN": 89.8, "PBEsol": 103.8, "LDA": 112.5, "HSE06": 102.3, "methods_agree_on_the_sign": "yes"}, "the barrier on the lowest free path found, in meV per formula unit": {"r²SCAN+rVV10": -2.4, "r²SCAN": -2.3, "PBEsol": -4.2, "LDA": -4.8, "HSE06": -1.4, "methods_agree_on_the_sign": "too close to tell"}, "the polarisation that reverses by the layered hexagonal structure, in μC/cm²": {"r²SCAN+rVV10": 0.0, "r²SCAN": 0.0, "PBEsol": 0.0, "LDA": 0.0, "methods_agree_on_the_sign": "too close to tell"}}, "r²SCAN+rVV10_structure_at_the_top_by_the_layered_hexagonal_structure": {"cell_A": [[9.494, 0.0, 0.0], [0.0, 10.963, 0.0], [0.0, 0.0, 9.836]], "fractional_positions": {"Ga": "0.0087 0.9966 0.9775; 0.1776 0.2507 0.9950; 0.0010 0.1632 0.2199; 0.9997 0.9928 0.4613; 0.1710 0.2535 0.4492; 0.0023 0.1653 0.7188; 0.1516 0.4086 0.7204; 0.0033 0.6749 0.2219; 0.1740 0.9085 0.2226; 0.0052 0.5032 0.4420; 0.9871 0.6600 0.7187; 0.1625 0.9201 0.7175; 0.3429 0.1644 0.2373; 0.4995 0.4225 0.2184; 0.4972 0.2567 0.5101; 0.3250 0.4977 0.9253; 0.4941 0.7467 0.9473; 0.5012 0.9133 0.1954; 0.5032 0.7487 0.4887; 0.5036 0.9188 0.7388; 0.8389 0.2541 0.9692; 0.6614 0.1766 0.2165; 0.6635 0.9990 0.4589; 0.8350 0.2465 0.4648; 0.6718 0.1633 0.7170; 0.8374 0.4141 0.7060; 0.6689 0.4908 0.9504; 0.8278 0.9165 0.1838; 0.6637 0.5040 0.4846; 0.8273 0.7553 0.4674; 0.6747 0.6693 0.7410; 0.8324 0.9209 0.7587", "Mg": "0.1794 0.4228 0.2218; 0.3295 0.0009 0.9609; 0.3338 0.9934 0.4769; 0.3292 0.1613 0.7016; 0.5003 0.4218 0.7179; 0.3331 0.6713 0.7213; 0.6606 0.0149 0.9774; 0.8361 0.7448 0.9729", "Si": "0.0060 0.5007 0.0026; 0.1623 0.7420 0.9317; 0.1627 0.7454 0.5091; 0.4974 0.2549 0.9250; 0.3419 0.6663 0.2177; 0.3263 0.5034 0.5143; 0.8289 0.4203 0.2267; 0.6633 0.6605 0.1923", "N": "0.0019 0.9897 0.2224; 0.1713 0.2462 0.2208; 0.0035 0.1644 0.4518; 0.1779 0.4275 0.4603; 0.9965 0.0012 0.7184; 0.1605 0.2495 0.7251; 0.0054 0.1661 0.9887; 0.1580 0.4231 0.9830; 0.9859 0.5012 0.2124; 0.1865 0.7382 0.2263; 0.0074 0.6719 0.4658; 0.1605 0.8937 0.4766; 0.9946 0.4987 0.7349; 0.1506 0.7487 0.7175; 0.0208 0.6538 0.9763; 0.1605 0.8901 0.9653; 0.3334 0.9981 0.2161; 0.4982 0.2602 0.2108; 0.3358 0.1715 0.4739; 0.4854 0.4310 0.4876; 0.3330 0.9882 0.7232; 0.5066 0.2480 0.7277; 0.3503 0.1806 0.9666; 0.4936 0.4124 0.9505; 0.3470 0.5198 0.2356; 0.5008 0.7351 0.2168; 0.3185 0.6622 0.4926; 0.5053 0.9078 0.4521; 0.3160 0.4963 0.7054; 0.5114 0.7494 0.7245; 0.3176 0.6667 0.9486; 0.5012 0.9067 0.9835; 0.6672 0.0082 0.2155; 0.8331 0.2646 0.2183; 0.6629 0.1717 0.4724; 0.8332 0.4193 0.4402; 0.6686 0.9995 0.7219; 0.8367 0.2509 0.7169; 0.6576 0.1945 0.9636; 0.8480 0.4263 0.9947; 0.6757 0.5029 0.2163; 0.8210 0.7423 0.2063; 0.6665 0.6644 0.4388; 0.8312 0.9179 0.4701; 0.6785 0.5047 0.7206; 0.8348 0.7540 0.7343; 0.6542 0.6548 0.9960; 0.8369 0.9224 0.9736"}}, "run_times": ["one route's r²SCAN+rVV10 relaxations and elastic bands in our DFT code, with starts and steps from PET-MAD (96 atoms): 903 s on 8 vCPUs (AMD EPYC 9755).", "a search for paths with PET-MAD, and its r²SCAN+rVV10 saddles in our DFT code, 2 runs (96 atoms): 2,910 to 7,706 s each on 16 vCPUs (AMD EPYC 9755).", "r²SCAN+rVV10 single points in our DFT code, with a search for lower electronic states and Bader charges (96 atoms): 423 s on 8 vCPUs (AMD EPYC 9755).", "the phases, bands and saddle relaxed again in r²SCAN, in our DFT code, with steps from PET-MAD (96 atoms): 852 s on 8 vCPUs (AMD EPYC 9755).", "r²SCAN single points in our DFT code, with a search for lower electronic states (96 atoms): 128 s on 8 vCPUs (AMD EPYC 9755).", "the phases, bands and saddle relaxed again in PBEsol, in our DFT code, with steps from PET-MAD (96 atoms): 636 s on 8 vCPUs (AMD EPYC 9755).", "PBEsol single points in our DFT code, with a search for lower electronic states (96 atoms): 73 s on 8 vCPUs (AMD EPYC 9755).", "the phases, bands and saddle relaxed again in LDA, in our DFT code, with steps from PET-MAD (96 atoms): 661 s on 8 vCPUs (AMD EPYC 9755).", "LDA single points in our DFT code, with a search for lower electronic states (96 atoms): 63 s on 8 vCPUs (AMD EPYC 9755).", "HSE06 single points in our DFT code, with a search for lower electronic states (96 atoms): 30 s on one H100.", "r²SCAN+rVV10 single points in our DFT code, with a search for lower electronic states and Berry phases (96 atoms): 237 s on 8 vCPUs (AMD EPYC 9755).", "r²SCAN single points in our DFT code, with a search for lower electronic states and Berry phases (96 atoms): 270 s on 8 vCPUs (AMD EPYC 9755).", "PBEsol single points in our DFT code, with a search for lower electronic states and Berry phases (96 atoms): 142 s on 8 vCPUs (AMD EPYC 9755).", "LDA single points in our DFT code, with a search for lower electronic states and Berry phases (96 atoms): 184 s on 8 vCPUs (AMD EPYC 9755)."]}